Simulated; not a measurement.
{"formula": "Sr3Al2O6", "space_group": "I4/mmm", "property": "electric field gradients and quadrupole couplings", "method": {"name": "r²SCAN", "program": "dft", "known_error": "In our tests on 74 crystals, 83 quadrupole couplings of various elements lay typically 10% from the measured ones, and within 25% four times in five, though small ones can be far off."}, "notes": ["The gradients are for atoms at rest. Vzz is the tensor's principal value of largest size. A coupling is the size of eQVzz/h, for the isotope's tabulated quadrupole moment Q (Stone, IAEA, INDC(NDS)-0833, 2021). A site's number counts its element's sites in the structure's order.", "The remaining notes are on the crystal's structure and ground state.", "The gap in r²SCAN is typically 20 to 30% too narrow, by our tests."], "structure": {"cell": {"a": 3.75, "c": 20.174}, "sites": [["Sr", "2a", 0, 0, 0], ["Sr", "4e", 0, 0, 0.1826], ["Al", "4e", 0, 0, 0.396], ["O", "4e", 0, 0, 0.307], ["O", "8g", 0, 0.5, 0.0858]], "relaxed_in": "r²SCAN", "starting_structure": "a calculated one from the Alexandria database"}, "values": {"sites": {"Sr1": {"Vzz_1e21_V_per_m2": -10.9, "asymmetry": 0.0, "isotope": "87Sr", "quadrupole_coupling_size_MHz": 80.7, "highest_NQR_line_MHz": 13.5}, "Sr2": {"Vzz_1e21_V_per_m2": -2.63, "asymmetry": 0.0, "isotope": "87Sr", "quadrupole_coupling_size_MHz": 19.4, "highest_NQR_line_MHz": 3.23}, "Al": {"Vzz_1e21_V_per_m2": 0.62, "asymmetry": 0.0, "Vzz_axis": "along c (towards a neighbouring O)", "isotope": "27Al", "quadrupole_coupling_size_MHz": 2.21, "highest_NQR_line_MHz": 0.662}, "O1": {"Vzz_1e21_V_per_m2": 1.22, "asymmetry": 0.0, "isotope": "17O", "quadrupole_coupling_size_MHz": 0.757, "highest_NQR_line_MHz": 0.227}, "O2": {"Vzz_1e21_V_per_m2": -6.59, "asymmetry": 0.75, "isotope": "17O", "quadrupole_coupling_size_MHz": 4.08, "highest_NQR_line_MHz": 1.12}}}, "ground_state": {"method": "r²SCAN", "program": "dft", "energy_above_hull_meV_per_atom": 43, "magnetic_order": "none"}, "notes_on_the_results": {"notes": ["By Löwdin's projections, Al's p orbital along the axis of Vzz holds 0.41 electrons, and the two across it 0.45 each on average. These counts move charge from anions to cations, so they compare only between sites with like neighbours, and to about 0.03 electron. In our tests an imbalance of under 0.2 electron followed the gradient poorly."]}, "run_times": {"this_property": ["r²SCAN single point with electric field gradients (11 atoms, 256 k-points): 4 s on 4 vCPUs (AMD EPYC).", "r²SCAN single point (11 atoms, 256 k-points): 5 s on 4 vCPUs (AMD EPYC).", "Together these used 36 vCPU-seconds."]}}